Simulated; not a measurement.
{"formula": "TiMnIrSi", "space_group": "F-43m", "property": "effective masses", "method": {"name": "r²SCAN without spin–orbit coupling or phonons, as the bare bands' conductivity masses, averaged over each edge's carriers at 300 K", "program": "The DFT code and BoltzTraP2 26.3.1", "known_error": "We have no test on the edges of a gap that may lie between d levels, whose masses depend strongly on the functional."}, "notes": ["The distance to the next band is the least at one k-point, among the states within 0.1 eV of the edge.", "Spin–orbit coupling on its heavy atoms can change the masses markedly.", "The remaining notes are on the crystal's structure and ground state.", "In an intermetallic compound, boride, carbide or silicide of a transition metal, the gap in r²SCAN can be too wide as well as too narrow."], "caution": "Some of these results are doubtful; see the notes after them.", "structure": {"cell": {"a": 5.88}, "sites": [["Ti", "4a", 0, 0, 0], ["Mn", "4c", 0.25, 0.25, 0.25], ["Ir", "4d", 0.75, 0.75, 0.75], ["Si", "4b", 0.5, 0.5, 0.5]], "relaxed_in": "r²SCAN", "starting_structure": "a calculated one from the Open Quantum Materials Database"}, "values": {"electron_mass_mₑ": 0.49, "electron_density_of_states_mass_mₑ": 1.0, "effective_density_of_conduction_states_at_300_K_per_cm3": 2.6e+19, "conduction_bottom_at": "X", "distance_to_the_next_conduction_band_eV": 0.55, "hole_mass_mₑ": 0.52, "hole_density_of_states_mass_mₑ": 1.0, "effective_density_of_valence_states_at_300_K_per_cm3": 2.6e+19, "valence_top_at": "Γ", "distance_to_the_next_valence_band_eV": 0.0}, "ground_state": {"method": "r²SCAN", "program": "dft", "energy_above_hull_meV_per_atom": 80, "magnetic_order": "none"}, "notes_on_the_results": {"notes": ["Three bands meet at the valence top.", "The gap of these bands, 0.50 eV, is well under HSE06's with spin–orbit coupling, 1.25, but HSE06 can overstate the gaps of such compounds, so either may be the nearer."]}, "run_times": {"this_property": ["r²SCAN single point with band energies, 6 runs (4 atoms, 432 k-points): from 7 s (bands at 66 k-points) to 13 s (bands at 320 k-points) on 4 vCPUs (AMD EPYC), summing to 58 s.", "BoltzTraP2, band interpolation and Boltzmann transport (4 atoms, 4 bands, 246 irreducible k-points): 27 s on 4 vCPUs (AMD EPYC).", "Together these used 5.7 vCPU-minutes."]}}